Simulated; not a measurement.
{"formula": "NaCuPuS3", "space_group": "Cmcm", "property": "electric field gradients and quadrupole couplings", "method": {"name": "r²SCAN", "program": "dft", "known_error": "In our tests on 74 crystals, none a known magnet or with a U, 83 quadrupole couplings lay typically 10% from the measured ones, but small ones can be far off, and in four salts with nearly degenerate d orbitals Fe's Mössbauer splittings were mostly 1.6 to 3 times too large."}, "notes": ["The gradients are for atoms at rest. Vzz is the tensor's principal value of largest size. A coupling is the size of eQVzz/h, for the isotope's tabulated quadrupole moment Q (Stone, IAEA, INDC(NDS)-0833, 2021). A site's number counts its element's sites in the structure's order.", "Spin–orbit coupling is left out, which can move the gradients at and beside Pu. In our tests it moved some heavy elements' by next to nothing, and Bi's in Bi₂Se₃ by over half.", "The gradients are those of the magnetic state, whose order, uneven filling of the orbitals or slight distortion can give a site a gradient or an asymmetry that the structure's symmetry forbids. Where it makes a site's atoms differ, the largest is given. An NQR line leaves out the hyperfine field of that order, which would split it.", "The remaining notes are on the crystal's structure and ground state.", "A partly filled 5f shell has several states in r²SCAN, and a calculation can end in one that is up to 0.1 eV per atom above the lowest, with another gap and another ranking of the magnetic orders.", "r²SCAN puts the filled 5f levels of plutonium too high and the empty ones too low, so the real gap may be much wider than r²SCAN's.", "r²SCAN can choose the wrong magnetic order, or give one to a crystal that really has none."], "caution": "Some of these results are doubtful; see the notes after them.", "values": {"sites": {"Na": {"Vzz_1e21_V_per_m2": 0.27, "asymmetry": 0.99, "isotope": "23Na", "quadrupole_coupling_size_MHz": 0.682, "highest_NQR_line_MHz": 0.393}, "Cu": {"Vzz_1e21_V_per_m2": -0.61, "asymmetry": 0.76, "Vzz_axis": "along c", "isotope": "63Cu", "quadrupole_coupling_size_MHz": 3.27, "highest_NQR_line_MHz": 1.78}, "Pu": {"Vzz_1e21_V_per_m2": null}, "S1": {"Vzz_1e21_V_per_m2": 5.47, "asymmetry": 0.31, "isotope": "33S", "quadrupole_coupling_size_MHz": 9.18, "highest_NQR_line_MHz": 4.66}, "S2": {"Vzz_1e21_V_per_m2": 3.89, "asymmetry": 0.28, "isotope": "33S", "quadrupole_coupling_size_MHz": 6.53, "highest_NQR_line_MHz": 3.31}}}, "structure": {"cell": {"a": 3.936, "b": 12.702, "c": 10.323}, "sites": [["Na", "4c", 0, 0.2509, 0.25], ["Cu", "4c", 0, 0.5289, 0.25], ["Pu", "4a", 0, 0, 0], ["S", "4c", 0, 0.9253, 0.25], ["S", "8f", 0, 0.3676, 0.5704]], "relaxed_in": "r²SCAN", "starting_structure": "a calculated one from the Alexandria database"}, "ground_state": {"method": "r²SCAN", "program": "dft", "energy_above_hull_meV_per_atom": 0, "magnetic_order": "ferromagnetic", "kind_of_order_is_decided_in_this_method": false}, "notes_on_the_results": {"notes": ["In 10²¹ V/m², Vzz comes out as −27.0 (asymmetry 0.35) at Pu. That isn't given as a value, since the f shell may be partly filled, and this calculation can't be relied on for which of its orbitals are filled.", "By Löwdin's projections, Cu's d orbitals hold 9.69 electrons, and dxy + dx²−y² − (dxz + dyz)/2 − dz² is +0.06, with z along the axis of Vzz. These counts move charge from anions to cations, so they compare only between sites with like neighbours, and to about 0.03 electron. A positive imbalance makes Vzz more positive, but uneven p orbitals, which aren't counted, often outweigh it.", "Where the asymmetry is near 1, Vzz's sign and axis say little.", "The remaining notes are on the crystal's structure and ground state.", "The ground state's moments on plutonium are the spins alone, without the orbital moments that spin–orbit coupling brings. The real moments on plutonium, and their order, may be quite different, or they may vanish.", "The magnetic order is undecided, since the lowest states are too close to rank with confidence."]}, "run_times": {"this_property": ["r²SCAN single point with electric field gradients (12 atoms, 180 k-points, spin-polarised): 45 s on 16 vCPUs (Intel Xeon).", "r²SCAN single point (12 atoms, 180 k-points, spin-polarised): 31 s on 16 vCPUs (Intel Xeon).", "Together these used 20 vCPU-minutes."]}}